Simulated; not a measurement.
{"formula": "Ta2V2C3", "space_group": "C2/m", "property": "electric field gradients and quadrupole couplings", "method": {"name": "r²SCAN", "program": "dft", "known_error": "In our tests on 74 crystals, 83 quadrupole couplings of various elements lay typically 10% from the measured ones, and within 25% four times in five, though small ones can be far off."}, "notes": ["The gradients are for atoms at rest. Vzz is the tensor's principal value of largest size. A coupling is the size of eQVzz/h, for the isotope's tabulated quadrupole moment Q (Stone, IAEA, INDC(NDS)-0833, 2021). A site's number counts its element's sites in the structure's order.", "Spin–orbit coupling is left out, which can move the gradients at and beside Ta. In our tests it moved some heavy elements' by next to nothing, and Bi's in Bi₂Se₃ by over half."], "caution": "Some of these results are doubtful; see the notes after them.", "structure": {"cell": {"a": 10.317, "b": 3.064, "c": 5.201, "beta": 106.11}, "sites": [["Ta", "4i", 0.3832, 0, 0.1426], ["V", "4i", 0.1466, 0, 0.3519], ["C", "2a", 0, 0, 0], ["C", "4i", 0.2475, 0, 0.7471]], "relaxed_in": "r²SCAN", "starting_structure": "a calculated one from the Alexandria database"}, "values": {"sites": {"Ta": {"Vzz_1e21_V_per_m2": 16.3, "asymmetry": 0.17, "isotope": "181Ta", "quadrupole_coupling_size_MHz": 1248, "highest_NQR_line_MHz": 267}, "V": {"Vzz_1e21_V_per_m2": -6.19, "asymmetry": 0.28, "Vzz_axis": "towards a neighbouring C", "isotope": "51V", "quadrupole_coupling_size_MHz": 7.78, "highest_NQR_line_MHz": 1.65}, "C1": {"Vzz_1e21_V_per_m2": -0.66, "asymmetry": 0.45}, "C2": {"Vzz_1e21_V_per_m2": -0.4, "asymmetry": 0.05}}}, "ground_state": {"method": "r²SCAN", "program": "dft", "energy_above_hull_meV_per_atom": 2, "magnetic_order": "none"}, "notes_on_the_results": {"notes": ["By Löwdin's projections, V's d orbitals hold 3.86 electrons, and dxy + dx²−y² − (dxz + dyz)/2 − dz² is −0.04, with z along the axis of Vzz. These counts move charge from anions to cations, so they compare only between sites with like neighbours, and to about 0.03 electron. A positive imbalance makes Vzz more positive, but uneven p orbitals, which aren't counted, often outweigh it.", "At Ta, C1 and C2, a coarser mesh of k-points may change the gradient by up to a quarter, or by 0.04 × 10²¹ V/m² where it is small."]}, "run_times": {"this_property": ["r²SCAN single point with electric field gradients, 2 runs (7 atoms): 15 s (2,646 k-points) and 24 s (5,808 k-points) on 16 vCPUs (AMD EPYC).", "r²SCAN single point (7 atoms, 1,152 k-points): 9 s on 16 vCPUs (AMD EPYC).", "Together these used 13 vCPU-minutes."]}}